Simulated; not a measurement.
{"formula": "AgSeF5", "space_group": "Cc", "property": "large polarons", "method": {"name": "r²SCAN, by Fröhlich's model and Feynman's solution of it, from the band masses, the Born charges and the vibrations at Γ", "program": "dft", "known_error": "In our tests on six simple semiconductors and halides, the electrons' coupling lay within 20% of the value that follows from measurements in five (listed by Devreese, arXiv:cond-mat/0004497) and was half of it in CuCl (whose measured phonon we took from memory), and holes, edges of d or f bands and compounds of Pb, Bi or Po weren't tested."}, "notes": ["Spin–orbit coupling is left out. Where an edge is made of the levels of Se, other than s levels, it can change that carrier's mass severalfold, and the other values change with the mass.", "Masses are in electron masses, at the polar phonons' energy from each band edge, and α is the Fröhlich coupling. The model leaves out short-range forces, which can trap a carrier whatever its α.", "Here k is in the reciprocal vectors of the cell that is given.", "The remaining notes are on the crystal's structure and ground state.", "r²SCAN puts Cu's and Ag's filled d levels too high, so such a compound's gap is typically 1 to 2 eV too narrow, and can close."], "caution": "Some of these results are doubtful; see the notes after them.", "values": {"electron_frohlich_coupling": null, "electron_polaron_binding_meV": null, "electron_polaron_mass_m_e": null, "hole_frohlich_coupling": null, "hole_polaron_binding_meV": null, "hole_polaron_mass_m_e": null, "mean_longitudinal_polar_phonon_meV": null}, "structure": {"cell": {"a": 7.794, "b": 6.174, "c": 8.667, "beta": 104.75}, "sites": [["Ag", "4a", 0, 0.0406, 0], ["Se", "4a", 0.0019, 0.4643, 0.7516], ["F", "4a", 0.1029, 0.4163, 0.5998], ["F", "4a", 0.0905, 0.2582, 0.2556], ["F", "4a", 0.2174, 0.3666, 0.8802], ["F", "4a", 0.3134, -0.05, 0.082], ["F", "4a", 0.4385, 0.3338, 0.222]], "relaxed_in": "r²SCAN", "starting_structure": "a calculated one from the Alexandria database"}, "ground_state": {"method": "r²SCAN", "program": "dft", "energy_above_hull_meV_per_atom": 9, "magnetic_order": "none"}, "notes_on_the_results": {"notes": ["A polar vibration is so soft that the coupling depends on small errors in the forces. The lowest polar one lies at 14 cm⁻¹, and its kinetic energy is 44% F, 38% Ag and 17% Se. Adding (2.5 meV)² to the square of each vibration's energy changes the coupling by more than our limit of 8%.", "ε∞ is 2.64 and ε₀ is too large to be sure of, and 1/ε∞ − 1/ε₀, as a mean over directions, is 0.305. The longitudinal polar modes that screen most lie between 3 and 70 meV. One mean stands for them only roughly. Of all this, only ε∞ counts as a value.", "Electrons, at the zone-boundary point k = (0.5, 0.5, 0): the conductivity mass is 1.3, and α uses ⟨√m⟩² = 1.4. Summed over the polar modes, α is 10.66, and with a mean phonon of 22 meV the length √(ħ/2mω) is 11.3 Å. The polaron is bound by 328 meV, and its mass is 250. The polaron's binding and mass are unsure, since so strongly coupled a carrier may well trap itself and hop, which a large polaron's model doesn't describe. None of these numbers for the electrons counts as a value, since they rest on that soft vibration.", "Holes, at the zone-boundary point k = (0.5, 0.5, 0): the conductivity mass is 7.3, and α uses ⟨√m⟩² = 9.2. Summed over the polar modes, α is 28.28, and with a mean phonon of 22 meV the length √(ħ/2mω) is 4.3 Å. The polaron is bound by 1930 meV, and its mass is 220000. With the band's anisotropy, the coupling is taken to add to the polaron's mass as α = 35.54 would in a round band. By direction and band, the masses run from about 3.9 to 48 or more, so one mass stands for them only roughly. The polaron's binding and mass are unsure, since so strongly coupled a carrier may well trap itself and hop, which a large polaron's model doesn't describe. None of these numbers for the holes counts as a value, since they rest on that soft vibration.", "The lowest vibration at Γ, at 14 cm⁻¹, is too near zero to tell whether the crystal would distort.", "The remaining notes are on the crystal's structure and ground state.", "The crystal's relaxation moved far from the starting structure.", "The crystal lies 9 meV per atom above another structure of this formula, one built by analogy with a form of TlTeF₅, in space group Pnma."]}, "run_times": {"this_property": ["r²SCAN DFPT Γ-point phonons, permittivity and Born charges with their ground state (14 atoms, 48 k-points, further k-points of its own for the field's response): 38 s on 16 vCPUs (AMD EPYC).", "r²SCAN single point with band energies (14 atoms, 48 k-points, bands at 189 k-points): 21 s on 16 vCPUs (AMD EPYC).", "Together these used 16 vCPU-minutes."]}}